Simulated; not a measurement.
{"formula": "Rb2CaCdBr6", "space_group": "P2_1/c", "property": "relaxed structure and formation energy", "method": {"name": "r²SCAN+rVV10", "program": "dft"}, "notes": ["A learned potential took the relaxation's first steps, and DFT finished it. No distortion of lower symmetry was looked for, except any that an order of spins or orbitals brings, so the crystal may be unstable against one.", "The hull is built from a list of measured and predicted phases of these elements, in the same method. Most of those were relaxed by a learned potential and then loosely by DFT, which in a few left the potential's cell as it was.", "A label such as Br1 counts that element's sites, in the structure's order.", "The formation energy is relative to bcc Rb, fcc Ca, hcp Cd and solid Br₂.", "Our list of phases has no other structure of this formula, so none was compared.", "The gap of a halide in r²SCAN+rVV10 is typically 25 to 35% too narrow, by our tests."], "structure": {"cell": {"a": 7.579, "b": 7.88, "c": 13.331, "beta": 124.41}, "sites": [["Rb", "4e", 0.2729, 0.068, 0.7511], ["Ca", "2a", 0, 0, 0], ["Cd", "2d", 0.5, 0, 0.5], ["Br", "4e", 0.1786, 0.0062, 0.2546], ["Br", "4e", 0.2385, 0.6949, 0.0378], ["Br", "4e", 0.3458, 0.204, 0.0378]], "relaxed_in": "r²SCAN+rVV10", "before_relaxation": {"source": "a calculated one from the Alexandria database", "space_group": "P2_1/c", "cell": {"a": 7.81, "b": 8.01, "c": 13.62, "beta": 124.78}, "sites": [["Rb", "4e", 0.268, 0.0579, 0.751], ["Ca", "2a", 0, 0, 0], ["Cd", "2d", 0.5, 0, 0.5], ["Br", "4e", 0.1795, 0.011, 0.2543], ["Br", "4e", 0.2472, 0.7028, 0.0379], ["Br", "4e", 0.337, 0.2108, 0.0382]]}}, "values": {"formation_energy_eV_per_atom": -1.821, "energy_above_hull_meV_per_atom": 20, "cohesive_energy_eV_per_atom": 3.23, "band_gap_eV": 3.94, "gap_is_direct": false, "least_direct_gap_eV": 3.97, "density_g_per_cm3": 4.06, "volume_Å3_per_atom": 32.84, "magnetic_order": "none", "dimensions_of_bonding": 3, "is_polar": false, "nearest_neighbours_Å": {"Cd–Br": 2.76, "Ca–Br": 2.86, "Rb–Br": 3.41}, "neighbours": {"Rb": "9 Br (8 at 3.41 to 3.74 and 1 at 4.24 Å) [1 more Br at 4.58 Å]", "Ca": "6 Br (2 at 2.86, 2 at 2.87 and 2 at 2.88 Å) [CaBr₆ octahedron]", "Cd": "6 Br (2 at 2.76, 2 at 2.77 and 2 at 2.78 Å) [CdBr₆ octahedron]", "Br1": "1 Cd at 2.76 Å, 1 Ca at 2.86 Å and 3 Rb (1 at 3.43, 1 at 3.44 and 1 at 4.24 Å)", "Br2": "1 Cd at 2.77 Å, 1 Ca at 2.88 Å and 3 Rb (1 at 3.41, 1 at 3.65 and 1 at 3.74 Å)", "Br3": "1 Cd at 2.78 Å, 1 Ca at 2.87 Å and 3 Rb (1 at 3.42, 1 at 3.66 and 1 at 3.70 Å)"}, "lowest_mixture_of_other_formulas": [{"formula": "RbCaBr3", "space_group": "Cmcm", "share_of_atoms": 0.5, "formation_energy_eV_per_atom": -2.219, "structure_is_by_analogy": true}, {"formula": "RbCdBr3", "space_group": "Pnma", "share_of_atoms": 0.5, "formation_energy_eV_per_atom": -1.463, "structure_is_from": "the Materials Project"}], "energy_above_that_mixture_meV_per_atom": 20}, "notes_on_the_results": {"notes": ["Through its 6 Br, Ca shares corners with 6 Cd. Through its 6 Br, Cd shares corners with 6 Ca. That count leaves out Rb.", "No moments survive from a start with parallel spins.", "The band gap is indirect, from the zone-boundary point k = (0.5, 0.5, −0.5) to Γ. The least direct gap lies at Γ. Here k is in the reciprocal axes of the conventional cell."], "on_the_method": {"known_error": "On compounds with a large volume per atom in our tests, it missed measured formation enthalpies by 0.06 eV per atom and volumes by 1.7% on average. Its competing phases and elements may have used any of our builds. Put on one zero, their energies agreed within 0.13 meV per atom in nine of ten, but about one magnetic run in fifty ended in another state."}}, "run_times": {"relaxation_and_ground_state": ["The learned potential PET-MAD, first guess at the structure, which DFT may not use (20 atoms): 10 s on 4 vCPUs (AMD EPYC).", "r²SCAN+rVV10 single point, 2 runs (20 atoms): 12 s (75 k-points) and 16 s (18 k-points, spin-polarised) on 16 vCPUs (Intel Xeon).", "r²SCAN+rVV10 relaxation (20 atoms, 18 k-points, 5 steps): 11 s on 16 vCPUs (Intel Xeon).", "r²SCAN+rVV10 single point with band energies, 2 runs (20 atoms, 18 k-points): 15 s (bands at 69 k-points) and 19 s (bands at 36 k-points) on 16 vCPUs.", "Together these used 20 vCPU-minutes."]}}